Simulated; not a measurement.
{"series": "Rh(Me-amd)(CO)2* → Rh(CH3NC(CH3)NCH2)(CO)2* + H* (Me-amd is N,N'-dimethylacetamidinate, C4H9N2) on Rh(111)", "what_changes": "the layer that covers the face", "about": "These values are gathered from the members' own records, and the series may have further members that aren't given here. A pair of members is compared in the methods that have both. The methods disagree on it if two put it in opposite orders, each by more than any stated margin, and it's otherwise too close to tell if one is within that margin. Signs are counted likewise. A percentage is null where the mean size is within the margin. Agreement between methods doesn't show that they're right.", "quantities": [{"quantity": "the top above the free molecule, in eV", "methods_and_checks": ["Plane-wave PAW DFT. rev-vdW-DF2 made the structures and vibrations, from starts that learned potentials proposed, and r²SCAN+rVV10, optB88-vdW and RPBE are single points on those structures. optB88-vdW is close kin to rev-vdW-DF2, so their agreement shows little. RPBE has no dispersion, so it binds large fragments too weakly, to the slab and to each other. A star marks what is adsorbed. Energies are electronic, with no zero-point energy unless they say so. PET-MAD ran with D3 dispersion. A covered cell keeps its whole layer, and no barrier to getting through that is counted. Against 15 barriers of small molecules on Ru, Rh, Ir and NiAl, derived from measurements (three are those of functionals that match molecular beams, one of them RPBE), the mean absolute error was 0.41 eV (46% of the mean size) in rev-vdW-DF2, 0.50 (55%) in r²SCAN+rVV10, 0.35 (39%) in optB88-vdW and 0.16 (18%) in RPBE. On average rev-vdW-DF2 put the 7 from the gas 0.56 eV (77%) too low, the 5 splittings on the surface 0.29 eV (31%) too low and the 3 recombinations 0.28 eV (22%) too high. In rev-vdW-DF2, 29 differences between them of over 0.2 eV (0.87 on average) were 58% off, and 86% had the right sign. So rev-vdW-DF2 missed our pass mark (0.2 eV and 25%, with differences under 50% off and 85% right in sign). RPBE met it. Trends between faces are barely tested. No measured case had a halogen, a precursor or a large ligand, or was on Mo or a silicide. That check is of clean faces. Among spectators only two values were checked, water's binding among O on Ru and CO's barrier to burning among O on Rh (with 0.44 of a layer, against the measured 0.5), and the mean absolute error was 0.18 eV (20% of the mean size) in rev-vdW-DF2, 0.33 (37%) in r²SCAN+rVV10, 0.18 (21%) in optB88-vdW and 0.27 (30%) in RPBE. These are too few for a pass."], "members": [{"member": "none", "rev-vdW-DF2": -2.86, "r²SCAN+rVV10": -3.4, "optB88-vdW": -2.8, "RPBE": -0.56}, {"member": "Me-amd*, 3 in the cell, or 1.9 a nm² (Me-amd is N,N'-dimethylacetamidinate, C4H9N2)", "note": "Its own record lists doubts.", "rev-vdW-DF2": -2.55, "r²SCAN+rVV10": -3.17, "optB88-vdW": -2.6, "RPBE": 1.21}, {"member": "C2H5*, 8 in the cell, or 5.1 a nm²", "note": "Its own record lists doubts.", "rev-vdW-DF2": -0.53, "r²SCAN+rVV10": -1.18, "optB88-vdW": -0.36, "RPBE": 3.26}, {"member": "NH*, 9 in the cell, or 5.7 a nm²", "note": "Its own record lists doubts.", "rev-vdW-DF2": -1.57, "r²SCAN+rVV10": -2.22, "optB88-vdW": -1.52, "RPBE": 1.56}, {"member": "CH3*, 10 in the cell, or 6.4 a nm²", "note": "Its own record lists doubts.", "rev-vdW-DF2": -1.56, "r²SCAN+rVV10": -2.01, "optB88-vdW": -1.71, "RPBE": 1.43}, {"member": "CO*, 12 in the cell, or 7.6 a nm²", "note": "Its own record lists doubts.", "rev-vdW-DF2": -2.18, "r²SCAN+rVV10": -2.82, "optB88-vdW": -2.21, "RPBE": 1.25}, {"member": "H*, 16 in the cell, or 10.2 a nm²", "note": "Its own record lists doubts.", "rev-vdW-DF2": -2.5, "r²SCAN+rVV10": -3.05, "optB88-vdW": -2.45, "RPBE": -0.11}, {"member": "O*, 16 in the cell, or 10.2 a nm²", "note": "Its own record lists doubts.", "rev-vdW-DF2": -1.0, "r²SCAN+rVV10": -1.47, "optB88-vdW": -1.22, "RPBE": 1.14}, {"member": "Si*, 16 in the cell, or 10.2 a nm²", "note": "Its own record lists doubts.", "rev-vdW-DF2": -2.05, "r²SCAN+rVV10": -2.58, "optB88-vdW": -2.07, "RPBE": -0.22}, {"member": "Al*, 18 in the cell, or 11.4 a nm²", "note": "Its own record lists doubts. ", "rev-vdW-DF2": -2.77, "r²SCAN+rVV10": -3.25, "optB88-vdW": -2.88, "RPBE": -0.84}, {"member": "Zn*, 25 in the cell, or 15.9 a nm²", "note": "Its own record lists doubts.", "r²SCAN+rVV10": 0.0, "optB88-vdW": 0.3, "RPBE": 2.58}, {"member": "B*, 37 in the cell, or 23.5 a nm²", "note": "Its own record lists doubts. ", "rev-vdW-DF2": -2.46, "r²SCAN+rVV10": -2.64, "optB88-vdW": -2.25, "RPBE": 0.63}]}]}